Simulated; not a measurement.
{"formula": "RbYVCl6", "space_group": "P-31c", "property": "magnetocrystalline anisotropy and orbital moments", "method": {"name": "r²SCAN with spin–orbit coupling, in the projected form, by second variation", "program": "dft", "known_error": "On insulators with first-row d³ or high-spin d⁵ ions in our tests, it missed the measured anisotropy by up to 0.35 meV per magnetic atom. On eight of those in the DFT code, second variation missed by up to 0.13 meV, which was half of that crystal's measured value, and gave the wrong sign for one with a tiny anisotropy. r²SCAN has no unique form for spins that can tilt. On 60 random magnets with small cells, in the DFT code but with older PAW data and coarser k-meshes, the spin–orbit part in its multicollinear form, which we trust less, differed from the projected form's by a median of 21%, and had the other sign for 6. In the projected form, second variation came within 10% of self-consistent runs for 56 of the 58 of those that had both."}, "notes": ["These values belong to the calculated collinear order, which may well not be the real one, and another order would have others.", "The anisotropy is for 0 K, and includes the dipolar energy. We haven't tested the orbital moments against measurements.", "The remaining notes are on the crystal's structure and ground state.", "In our tests on five chlorides and bromides, the gap in r²SCAN with a U was up to 1.5 eV too narrow.", "r²SCAN+U+rVV10 can choose the wrong magnetic order, or give one to a crystal that really has none."], "caution": "Some of these results are doubtful; see the notes after them.", "values": {"anisotropy_constant_MJ_per_m3": -0.0025, "anisotropy_energy_meV_per_magnetic_atom": -0.0042, "easy_plane_at_right_angles_to": "c", "direction_is_clear_of_the_known_error": false, "spin_magnetisation_T": 0.13, "orbital_moments_μB": {"spins along c": {"V": -0.024}, "spins along [1 −1 0]": {"V": -0.024}}}, "structure": {"cell": {"a": 6.624, "c": 14.452}, "sites": [["Rb", "2b", 0, 0, 0], ["Y", "2c", "1/3", "2/3", 0.25], ["V", "2d", "2/3", "1/3", 0.25], ["Cl", "12i", 0.0155, 0.3728, 0.6484]], "relaxed_in": "r²SCAN+U+rVV10 (U = 1 eV on V)", "starting_structure": "a calculated one from the Alexandria database"}, "ground_state": {"method": "r²SCAN+U+rVV10", "program": "dft", "energy_above_hull_meV_per_atom": 37, "magnetic_order": "ferromagnetic", "kind_of_order_is_decided_in_this_method": false}, "notes_on_the_results": {"notes": ["Spin–orbit coupling is added to the collinear state by second variation. In r²SCAN the spin moments within atomic spheres are V 2.49 μB. This calculation leaves out the U, so its moments and gap differ from the ground state's. Without spin–orbit coupling, and on a rough k-mesh, the gap is about 2.7 eV.", "The spins come out lying in the plane at right angles to c. Along c they cost 0.0042 meV per magnetic atom more, so K = −0.0025 MJ/m³. K is less than semilocal functionals usually miss by in an insulator, so which direction is easier isn't settled.", "In meV per magnetic atom, the energy along [1 −1 0] less that along c is made of −0.0016 from spin–orbit coupling in second variation and −0.0026 from the dipolar fields between the atoms (without a sample's shape). Half the change in each element's spin–orbit energy is Rb −0.0001, Y −0.0014, V −0.0016, Cl +0.0016. That splits what two elements cause together equally between them, and would add up to the first part if second order were exact.", "Orbital moments are means over a site's atoms, projected on orthogonalised (Löwdin) atomic orbitals, in second variation, and positive where parallel to the atom's spin.", "The anisotropy field 2|K|/M would be 0.049 T, but no field, magnetic hardness or energy product is given as a value, since K's sign isn't settled.", "The dipolar part is summed over the spin density of the run without spin–orbit coupling. It leaves out each atom's field on itself, taking an atom to be all the points that lie nearest to it. With touching spheres as the atoms, it would be −0.0030 meV per magnetic atom, in place of −0.0026.", "In its projected form, r²SCAN sees the spin density only along the direction that is being tested, so a tilt of the spins away from that direction has no exchange field.", "The finest k-mesh has 256 points, with a smearing of 0.05 eV. The directions are compared by their free energies at that smearing. The PAW data and the cutoff, of 429 eV, are the defaults of the DFT code.", "The remaining notes are on the crystal's structure and ground state.", "The magnetic order is undecided, since the lowest states are too close to rank with confidence."]}, "run_times": {"this_property": ["r²SCAN single point (18 atoms, 32 k-points, spin-polarised): 21 s on 4 vCPUs (Intel Xeon).", "NumPy and SciPy, dipolar sum over the spin density: 27 s on 4 vCPUs (Intel Xeon).", "r²SCAN single point with force-theorem magnetic anisotropy, continued from the converged state, 2 runs (18 atoms, 32 k-points, spin-polarised): 66 s and 2.5 min (256-point k-mesh for the non-self-consistent bands) on 4 vCPUs (Intel Xeon).", "Together these used 18 vCPU-minutes."]}}